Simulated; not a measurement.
{"formula": "Ag4CdSi2S7", "space_group": "Cc", "property": "point defect", "of": {"defect": "interstitial H"}, "method": {"name": "HSE06 supercell at one k-point, with the atoms held where r²SCAN left them after a search in PBEsol, and corrected for its size", "program": "VASP 6.6.1, with our DFT code for the band gap and the permittivities, and pydefect 0.10.1 for the correction", "known_error": "Hydrogen's levels were 0.09 eV from measured ones on average in eight semiconductors."}, "notes": ["Charges from +1 to −1 were calculated, in a supercell of 84 atoms whose images lie 10.6 Å apart. There, at one mean-value k-point, away from Γ, VASP relaxed twelve defect structures with PBEsol, and then, with r²SCAN, the best at each charge that the defect held. A relaxation stops, often at its first step in the second functional, once it is predicted to gain under 4 meV more in the first or 8 meV in the second, and that gain is counted. One that runs out of steps may have up to 50 meV left. The size correction (after Kumagai and Oba) uses a static permittivity of 9.4 to 9.5 by axis.", "Only its likeliest places were calculated, so a lower one may have been missed. Only the nearest neighbours are listed, so longer bonds may be left out.", "The remaining notes are on the crystal's structure and ground state.", "r²SCAN puts Cu's and Ag's filled d levels too high, so such a compound's gap is typically 0.6 to 1.1 eV too narrow, and can close."], "values": {"host_band_gap_eV": 2.38, "stable_charges": [1, -1], "transition_levels": [{"charges": "+1/-1", "above_valence_band_eV": 1.39, "below_conduction_band_eV": 0.99}]}, "structure": {"cell": {"a": 17.219, "b": 6.712, "c": 10.566, "beta": 93.35}, "sites": [["Ag", "4a", 0, 0.1034, 0], ["Ag", "4a", 0.0675, 0.2875, 0.3618], ["Ag", "4a", 0.219, 0.3033, 0.077], ["Ag", "4a", 0.2705, 0.1688, 0.46], ["Cd", "4a", 0.426, 0.1659, 0.1719], ["Si", "4a", 0.1362, 0.1856, 0.7157], ["Si", "4a", 0.3457, 0.3276, 0.7883], ["S", "4a", 0.0475, 0.3237, 0.8185], ["S", "4a", 0.1088, 0.1121, 0.1717], ["S", "4a", 0.1591, 0.3472, 0.5535], ["S", "4a", 0.2416, 0.1769, 0.8528], ["S", "4a", 0.3173, 0.3661, 0.2633], ["S", "4a", 0.3861, 0.1952, 0.6218], ["S", "4a", 0.4312, 0.2795, 0.9381]], "relaxed_in": "r²SCAN", "starting_structure": "a guess, made by putting other elements into another crystal's structure, and relaxing or resizing it with learned potentials"}, "ground_state": {"method": "r²SCAN", "program": "our DFT code", "energy_above_hull_meV_per_atom": 5, "magnetic_order": "none"}, "notes_on_the_results": {"notes": ["VASP then ran HSE06 on three of the defect's structures and on the perfect cell, with the atoms held. Those are the states that were stable in r²SCAN or might become so, and the hybrid hasn't tested any other charge. The valence-band top is the perfect cell's highest level, moved by r²SCAN's step from its k-point to the true top, and the gap of 2.4 eV is HSE06's by our DFT code.", "As the Fermi level rises through the gap, the defect's charge goes from +1 to −1. (+1/−1) lies 1.39 eV above the valence-band top and 0.99 eV below the conduction-band bottom. It takes more than one electron at once (negative U), and there the charge 0 lies 0.95 eV higher by a hydrogen-like estimate.", "Counting from the valence-band top, the study from r²SCAN's energies, in the same gap, has (+1/−1) at 1.31 eV.", "At a charge of +1, it has 1 S at 1.37 Å. At a charge of −1, it has 1 Si at 1.45 Å, and one Si atom has moved 1.0 Å towards it."]}, "run_times": {"this_property": ["Our DFT code, r²SCAN single point (28 atoms, 24 k-points): 44 s on 4 vCPUs (AMD EPYC).", "Our DFT code, HSE06 single point with band energies (28 atoms, 30 k-points, bands at 2 k-points): 7.4 min on 32 vCPUs (AMD EPYC).", "Our DFT code, r²SCAN single point with band energies (28 atoms, 36 k-points, bands at 4 k-points): 16 s on 16 vCPUs (AMD EPYC).", "Our DFT code, r²SCAN DFPT Γ-point phonons, permittivity and Born charges with their ground state (28 atoms, 24 k-points, further k-points of its own for the field's response): 5.5 min on 16 vCPUs (AMD EPYC).", "pydefect, finite-size charge corrections, 17 runs: 2 to 4 s each on 4 vCPUs, summing to 38 s.", "Its runs, timed or not, include those on the perfect crystal, and the semilocal search for the defect's structures."]}}